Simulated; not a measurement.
{"formula": "Pd12AlSn3", "space_group": "P4/mmm", "property": "plasma frequency and Fermi velocity", "method": {"name": "r²SCAN", "program": "The DFT code and BoltzTraP2 26.3.1", "known_error": "In our tests on 28 metals, its plasma frequencies missed the measured ones by 13% in the median and were mostly too high, most of all in the magnets Fe and FeSn, at 1.7 and 2.6 times the measured."}, "notes": ["BoltzTraP2 interpolated the bands from 10008 irreducible k-points. The sums over the Fermi surface are at 300 K, without spin–orbit coupling. The plasma frequency is Drude's, unscreened. All electrons are taken to have one mean free path λ, which isn't calculated. Correlations that make electrons heavier are left out."], "values": {"plasma_frequency_eV": 3.05, "rms_fermi_velocity_1e5_m_per_s": 3.06, "resistivity_times_mean_free_path_1e-16_ohm_m2": 19.5, "lowest_plasma_frequency_eV": 2.74, "highest_plasma_frequency_eV": 3.2, "resistivity_times_mean_free_path_along_best_axis_1e-16_ohm_m2": 18.5, "resistivity_times_mean_free_path_along_worst_axis_1e-16_ohm_m2": 21.9}, "structure": {"cell": {"a": 3.979, "c": 15.812}, "sites": [["Pd", "1a", 0, 0, 0], ["Pd", "1b", 0, 0, 0.5], ["Pd", "2g", 0, 0, 0.2459], ["Pd", "4i", 0, 0.5, 0.1176], ["Pd", "4i", 0, 0.5, 0.3727], ["Al", "1c", 0.5, 0.5, 0], ["Sn", "1d", 0.5, 0.5, 0.5], ["Sn", "2h", 0.5, 0.5, 0.2444]], "relaxed_in": "r²SCAN", "starting_structure": "a calculated one from the Alexandria database"}, "ground_state": {"method": "r²SCAN", "program": "dft", "energy_above_hull_meV_per_atom": 18, "magnetic_order": "none"}, "notes_on_the_results": {"notes": ["The plasma frequency is 3.20 eV in the ab plane and 2.74 along c, with a root mean square of 3.05. On their own k-mesh, these sums have 0.60 states per eV and atom at the Fermi level.", "The resistivity times λ is 18.5 × 10⁻¹⁶ Ω m² in the ab plane and 21.9 along c, with a harmonic mean of 19.5."]}, "run_times": {"this_property": ["r²SCAN single point with band energies, 35 runs (16 atoms, 196 k-points): from 18 s (bands at 225 k-points) to 1.9 min (bands at 625 k-points) on 16 vCPUs, summing to 23 min.", "BoltzTraP2, band interpolation and Boltzmann transport, 5 runs (16 atoms, 11 bands): from 2 s (44 irreducible k-points) to 15 s (1,356 irreducible k-points) on 4 vCPUs (AMD EPYC), summing to 28 s.", "BoltzTraP2, band interpolation and Boltzmann transport, 2 runs (16 atoms, 11 bands): 65 s (3,750 irreducible k-points) and 8.9 min (10,008 irreducible k-points) on 32 vCPUs.", "Together these used 12 vCPU-hours."]}}